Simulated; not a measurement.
{"formula": "RbLiCdCl4", "space_group": "P2_1/m", "property": "refractive index and optical absorption", "method": {"name": "r²SCAN+rVV10 by independent particles, moved to HSE06's gap, without excitons, local fields, phonons or spin–orbit coupling", "program": "dft", "known_error": "In our tests on 54 crystals with direct gaps over 1.2 eV, it missed the refractive index measured below the gap by 3% on average, while Abbe numbers were about a quarter too high, and absorption near the edge was often only half the measured."}, "notes": ["The onsets rest on HSE06's gap, which is too narrow in such halides, and leave out excitons, which lower a real edge and so take back part of that error. In our tests on five, that gap lay from 1.5 eV under the measured edge of absorption to 0.3 above it.", "The remaining notes are on the crystal's structure and ground state.", "The gap of a halide in r²SCAN+rVV10 is typically 25 to 35% too narrow, by our tests."], "caution": "The crystal's structure or ground state is in some doubt; see the notes after the results.", "structure": {"cell": {"a": 6.268, "b": 6.814, "c": 8.3, "beta": 99.32}, "sites": [["Rb", "2e", 0.2085, 0.25, 0.0628], ["Li", "2e", 0.3568, 0.25, 0.6798], ["Cd", "2e", 0.8286, 0.25, 0.5568], ["Cl", "2e", 0.4425, 0.25, 0.4258], ["Cl", "2e", 0.6744, 0.25, 0.8585], ["Cl", "4f", 0.1046, -0.0024, 0.7031]], "relaxed_in": "r²SCAN+rVV10", "starting_structure": "a calculated one from the Alexandria database"}, "values": {"refractive_index_at_long_wavelengths": 1.72, "electronic_permittivity": 2.94, "refractive_index_at_589_nm": 1.74, "refractive_index_at_589_nm_by_polarisation": {"along b": 1.72, "at 40° from c": 1.73, "at 49° from a": 1.77}, "birefringence_at_long_wavelengths": 0.04, "birefringence_at_589_nm": 0.042, "abbe_number": 40, "onset_of_direct_absorption_at_1_per_μm_eV": 5.06, "onset_above_band_gap_eV": 0.06, "onset_of_direct_absorption_at_10_per_μm_eV": 5.76, "direct_absorption_at_589_nm_per_μm": 0, "efficiency_of_an_ideal_solar_cell_0.5_μm_thick_by_direct_absorption_percent": 0.0}, "ground_state": {"method": "r²SCAN+rVV10", "program": "dft", "energy_above_hull_meV_per_atom": 67, "magnetic_order": "none"}, "notes_on_the_results": {"notes": ["Every transition is moved up by 0.82 eV, which makes the least direct gap 5.00 eV, as in HSE06. That is also its band gap.", "The transition across r²SCAN+rVV10's least direct gap, at Γ, is allowed: its Kane energy 2|p|²/m is 1.65 eV, as a mean over polarisations.", "Some polarisation reaches 1 per μm at 5.01 eV, and at 5.63 eV all of them do, a spread of 0.62 eV. The first polarisation lies along b and the last at 38° from c, 90° apart.", "Up to 12 eV, the mean ε₂, smoothed by 0.1 eV, has peaks of 1.5 at 6.5 eV and 4.0 at 10.6 eV.", "The remaining notes are on the crystal's structure and ground state.", "The crystal's relaxation moved far from the starting structure."]}, "run_times": {"this_property": ["HSE06 single point with band energies (14 atoms, 18 k-points, bands at 6 k-points): 47 s on 16 vCPUs (Intel Xeon).", "r²SCAN+rVV10 single point with independent-particle optics (14 atoms, 48 k-points, 24-point k-mesh for the optics, 124 bands, k·p interpolation between the k-points): 99 s on 4 vCPUs (Intel Xeon).", "r²SCAN+rVV10 single point with independent-particle optics (14 atoms, 48 k-points, 1 k-point for the optics, 33 empty bands): 36 s on 4 vCPUs (Intel Xeon).", "Together these used 22 vCPU-minutes."]}}